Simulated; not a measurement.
{"formula": "K3RuO4F", "space_group": "I4/mcm", "property": "electric field gradients and quadrupole couplings", "method": {"name": "r²SCAN", "program": "dft", "known_error": "In our tests on 74 crystals, none a known magnet or with a U, 83 quadrupole couplings lay typically 10% from the measured ones, but small ones can be far off, and in four salts with nearly degenerate d orbitals Fe's Mössbauer splittings were mostly 1.6 to 3 times too large."}, "notes": ["The gradients are for atoms at rest. Vzz is the tensor's principal value of largest size. A coupling is the size of eQVzz/h, for the isotope's tabulated quadrupole moment Q (Stone, IAEA, INDC(NDS)-0833, 2021). A site's number counts its element's sites in the structure's order.", "The gradients are those of the magnetic state, whose order, uneven filling of the orbitals or slight distortion can give a site a gradient or an asymmetry that the structure's symmetry forbids. Where it makes a site's atoms differ, the largest is given. An NQR line leaves out the hyperfine field of that order, which would split it.", "The remaining notes are on the crystal's structure and ground state.", "r²SCAN can choose the wrong magnetic order, or give one to a crystal that really has none."], "caution": "The crystal's structure or ground state is in some doubt; see the notes after the results.", "structure": {"cell": {"a": 7.222, "c": 11.99}, "sites": [["K", "4a", 0, 0, 0.25], ["K", "8h", 0.1827, 0.6827, 0], ["Ru", "4b", 0, 0.5, 0.25], ["O", "16l", 0.1379, 0.6379, 0.3394], ["F", "4c", 0, 0, 0]], "relaxed_in": "r²SCAN", "starting_structure": "a calculated one from the Open Quantum Materials Database"}, "values": {"sites": {"K1": {"Vzz_1e21_V_per_m2": -0.54, "asymmetry": 0.0, "Vzz_axis": "along c (towards a neighbouring F)", "isotope": "39K", "quadrupole_coupling_size_MHz": 0.783, "highest_NQR_line_MHz": 0.391}, "K2": {"Vzz_1e21_V_per_m2": -2.74, "asymmetry": 0.12, "Vzz_axis": "at right angles to c", "isotope": "39K", "quadrupole_coupling_size_MHz": 3.99, "highest_NQR_line_MHz": 2.0}, "Ru": {"Vzz_1e21_V_per_m2": -3.63, "asymmetry": 0.0, "isotope": "101Ru", "quadrupole_coupling_size_MHz": 40.3, "highest_NQR_line_MHz": 12.1}, "O": {"Vzz_1e21_V_per_m2": 9.19, "asymmetry": 0.11, "isotope": "17O", "quadrupole_coupling_size_MHz": 5.69, "highest_NQR_line_MHz": 1.7}, "F": {"Vzz_1e21_V_per_m2": 0.91, "asymmetry": 0.0}}}, "ground_state": {"method": "r²SCAN", "program": "dft", "energy_above_hull_meV_per_atom": 29, "magnetic_order": "antiferromagnetic"}, "notes_on_the_results": {"notes": ["The remaining notes are on the crystal's structure and ground state.", "Without a U, the gap in r²SCAN of a compound with moments on an open d shell can be several times too narrow.", "The ground state leaves out spin–orbit coupling, which is strong on Ru, and can change or remove the moments, and with them the order and any gap."]}, "run_times": {"this_property": ["r²SCAN single point with electric field gradients (18 atoms, 5×5×5 k-mesh, spin-polarised): 55 s on 4 vCPUs (Intel Xeon)."]}}